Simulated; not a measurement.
{"property": "adsorption energy", "adsorbate": "EtOH", "adsorbate_name": "ethanol", "adsorbate_formula": "C2H6O", "surface": "θ-TaN(0001), with a full layer of NH in the places of the next N", "series": ["Adsorption of water and the alcohols, ROH, on θ-TaN(0001), with a full layer of NH in the places of the next N, changing the group R", "Adsorption of ethyl compounds, EtX, on θ-TaN(0001), with a full layer of NH in the places of the next N, changing the head group X", "Adsorption of EtOH on NHx-ended nitrides, changing the nitride"], "definition": "The energy of the slab with one adsorbate, less those of the relaxed clean slab and the free adsorbate, so that a negative one means binding. It has no zero-point, thermal or spin–orbit term.", "method": "Plane-wave PAW DFT, with a dipole correction and Gaussian smearing of 0.2 eV, extrapolated to none. r²SCAN+rVV10 relaxed the slabs at a cutoff of 570 eV with a shifted 2×2 mesh, and their energies are single points with a shifted 3×3 mesh. rev-vdW-DF2 and vdW-DF2 each relaxed the lowest structure and its references again, with no search of its own (so a looser form may be lower in it) and with the slab scaled to its own lattice, at 510 eV (570 for vdW-DF2). The free adsorbate is in a box, at Γ with 0.01 eV of smearing, relaxed from a conformer that the learned potential OrbMol chose. The DFT code's cutoffs are the middle of a smooth edge, and its single points have its search for lower electronic states. The slab's runs have no spin.", "slab": "The slab was cut from the bulk crystal, with 7 atomic layers, and Ta outermost on both sides. The lowest 3 are held at the bulk's places. Its cell has 48 Ta, 48 N and 12 H, and one adsorbate on one side, which is 1.12 per nm².", "search": "The learned potential PET-MAD with D3 and another learned potential proposed poses from 240 starts and 48 further moves. DFT took a few steps in 10 trials, and went on to relax 5. The search was for the whole molecule, and didn't look for its reactions, whose products may lie much lower. Starts were put in contact, so a barrier may lie between the gas and a structure here.", "known_errors": "This sort of face wasn't checked against measurements. On others r²SCAN+rVV10 mostly bound small adsorbates too strongly, with mean errors of 23% for atoms, radicals and CO on bare metals, 31% for other molecules there and 41% on bare conducting compounds. Against the RPA on its own structures, on Cu, Ru, Mo and TiN, r²SCAN+rVV10 bound molecules more strongly by 0.42 eV on average (44%, in 38 cases), and atoms and radicals by 0.45 eV (12%, in 17). rev-vdW-DF2 did so by 21% and 13%. In 70 random cases, two searches that were at least as thorough as this one differed by over 0.05 eV in five (by up to 1.2 eV, or about 50%), and in a sixth only one of them found a minimum with the molecule whole. So a lower structure is missed in a few per cent or more. In 25 cases, 1.3 to 2 times the area moved the energy by 0.02 eV on average (1%), and 0.19 at most. On ten metallic faces two more held layers moved CO's and O's energies by 0.06 eV on average (2%), and by 0.13 at most.", "notes": ["θ-TaN has the structure of WC, and isn't the usual hexagonal phase, ε. Barrier films are mostly cubic or amorphous. The full, ordered layer is an idealised ending."], "adsorption_energy_eV": {"r²SCAN+rVV10": -0.48, "rev-vdW-DF2": -0.39, "vdW-DF2": -0.36}, "agreement": "The 3 functionals agree on the sign. They span 0.12 eV, or 25% of r²SCAN+rVV10's value.", "in_r²SCAN+rVV10": {"geometry": {"about": "A bond here is a distance within 0.4 Å of the sum of two covalent radii, or 0.3 Å with H.", "binding": "No atom of it is within bonding distance of the surface. It donates 1 hydrogen bond.", "hydrogen_bonds_ang": [{"adsorbate O–H···N": 2.32}], "height_of_its_lowest_O_over_the_outermost_N_ang": 2.67, "its_most_changed_bonds_free_and_adsorbed_ang": {"O–H": [[0.96, 0.971]], "C–C": [[1.509, 1.519]]}, "largest_move_in_the_slab_but_for_H_ang": {"N": 0.02}, "shortest_distance_to_its_periodic_images_ang": 7.31}, "parts_of_the_energy_eV": {"straining_the_slab": 0.05, "straining_the_adsorbate": 0.02, "joining_the_two_in_those_shapes": -0.55}, "rVV10's_term_within_the_whole_eV": -0.25, "bader_charges_e": {"net_on_the_adsorbate's_atoms": -0.03, "at_its_closest_bonds_before_and_after": {"adsorbate H (which had bonds to 1 O)": [0.56, 0.58], "surface N (which had bonds to 1 H and 3 Ta)": [-1.43, -1.45]}}, "dipole_of_the_free_adsorbate_debye": 1.54, "work_function_clean_and_covered_eV": [2.97, 3.34], "d_band_centre_of_the_clean_site_from_the_fermi_level_eV": {"Ta": 2.13}, "other_relaxed_structures": [{"binding": "No atom of it is within bonding distance of the surface. It accepts 1 hydrogen bond.", "energy_from_the_same_zero_eV": -0.27}], "structure": {"about": "In Å, from the slab's nearest atom, with z along the outward normal.", "cell_ang": [[10.15, 0.0, 0.0], [-5.075, 8.79, 0.0], [0.0, 0.0, 32.0]], "adsorbate": ["C -0.16 1.48 2.34", "C 1.36 1.44 2.27", "O 1.85 0.26 1.66", "H -0.54 0.60 2.86", "H -0.60 1.51 1.34", "H -0.49 2.38 2.88", "H 1.73 2.33 1.73", "H 1.79 1.47 3.27", "H 1.71 0.32 0.70"], "nearest_atoms_of_the_slab": ["H 0.00 0.00 0.00", "H 2.86 1.65 0.00", "H 2.75 -1.42 0.02", "H 0.16 3.08 0.01", "H -2.42 1.57 0.01", "N 0.15 0.09 -1.00", "N 2.71 1.58 -1.00", "N 2.70 -1.37 -0.99", "N 0.16 3.04 -1.00", "Ta 1.85 0.10 -2.22", "N -2.38 1.56 -1.00", "H 2.71 4.51 0.01", "H 0.17 -2.82 0.00", "Ta -0.68 1.56 -2.23", "H 5.23 0.11 0.00", "N 2.70 4.49 -1.00", "H -2.38 -1.37 0.00", "H -2.38 4.50 0.01"]}}, "as_the_other_functionals_relaxed_it": {"rev-vdW-DF2": {"lattice_longer_by_percent": 0.3, "distance_from_its_H_to_Ta_ang": 2.98}, "vdW-DF2": {"lattice_longer_by_percent": 2.7, "binding": "No atom of it is within bonding distance of the surface, and it has no ordinary hydrogen bond.", "distance_from_its_H_to_Ta_ang": 3.22}}, "orbital_levels_from_the_vacuum_eV": {"about": "An empty level within 1.2 eV of the vacuum is left out.", "r²SCAN+rVV10": {"free_adsorbate": {"highest_filled": -6.51}}}, "runs_below": "They are those on the slab with its adsorbate, and any that ran out of memory. The references' had like inputs, and are left out with their warnings. The first steps were stopped after six on purpose, which the DFT code can call a failure.", "run_times": ["relaxations with a learned potential, and not DFT (117 atoms): 31 s on one shared H100.", "search for poses with the learned potential PET-MAD-S 1.6.0 and D3 (117 atoms): 1,203 s on 16 vCPUs (AMD EPYC).", "r²SCAN+rVV10 first steps from several poses in the DFT code, 3 runs (117 atoms): 843 to 1,698 s each on 8 vCPUs (AMD EPYC).", "r²SCAN+rVV10 relaxation, 2 runs (117 atoms): 188 to 196 s each on 8 vCPUs (AMD EPYC).", "run in the DFT code that needed more memory, 2 runs: 1,282 to 1,334 s each on 8 vCPUs (AMD EPYC).", "r²SCAN+rVV10 single point (117 atoms): 729 s on 16 vCPUs (AMD EPYC).", "r²SCAN+rVV10 single point, 4 runs (117 atoms): 1,243 to 1,605 s each on 8 vCPUs (AMD EPYC).", "rev-vdW-DF2 relaxation (117 atoms): 930 s on 8 vCPUs (AMD EPYC).", "rev-vdW-DF2 single point (117 atoms): 175 s on 8 vCPUs (AMD EPYC).", "vdW-DF2 relaxation (117 atoms): 829 s on 8 vCPUs (AMD EPYC).", "vdW-DF2 single point (117 atoms): 397 s on 8 vCPUs (AMD EPYC)."]}